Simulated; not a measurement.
{"formula": "C15H17N3O2", "space_group": "P2_1", "property": "spin–orbit splittings at the band edges", "method": {"name": "r²SCAN with spin–orbit coupling", "program": "dft", "known_error": "In our tests on 11 semiconductors with no atom heavier than tellurium, r²SCAN's split-off energies were typically 5% under the measured ones (in Carrier and Wei, arXiv:cond-mat/0403409), while its gaps are usually too narrow, and its spin splittings have had only one test against measurement (Sakano et al., arXiv:1205.3005)."}, "notes": ["The bands, and so the gap, were made self-consistent with spin–orbit coupling, with no atom moved.", "Coordinates of k are in the reciprocal axes of the conventional cell.", "The remaining notes are on the crystal's structure and ground state.", "In a crystal of molecules, the gap in r²SCAN+rVV10 was typically 35 to 45% narrower than by G₀W₀ in our tests."], "structure": {"cell": {"a": 6.821, "b": 10.119, "c": 9.127, "beta": 94.59}, "sites": [["C", "2a", 0.009, 0, 0.2012], ["C", "2a", 0.0156, 0.921, 0.3261], ["C", "2a", 0.0531, 0.4688, 0.5445], ["C", "2a", 0.0694, 0.6273, 0.7969], ["C", "2a", 0.0845, 0.7118, 0.9341], ["C", "2a", 0.1265, 0.5966, 0.5403], ["C", "2a", 0.1354, 0.6748, 0.6662], ["C", "2a", 0.1318, 0.1452, 0.8794], ["C", "2a", 0.2531, 0.308, 0.0667], ["C", "2a", 0.3854, 0.3649, 0.9582], ["C", "2a", 0.3811, 0.2382, 0.1885], ["C", "2a", 0.3807, 0.0845, 0.7073], ["C", "2a", 0.396, 0.1514, 0.5594], ["C", "2a", 0.4942, 0.3443, 0.7145], ["C", "2a", 0.4927, 0.2826, 0.5851], ["H", "2a", 0.0493, 0.4077, 0.4467], ["H", "2a", 0.0652, 0.9633, 0.101], ["H", "2a", 0.0745, 0.8217, 0.3221], ["H", "2a", 0.1332, 0.8114, 0.9071], ["H", "2a", 0.1756, 0.6348, 0.4385], ["H", "2a", 0.193, 0.6685, 0.0148], ["H", "2a", 0.1926, 0.7747, 0.6632], ["H", "2a", 0.18, 0.3932, 0.112], ["H", "2a", 0.2486, 0.1619, 0.5036], ["H", "2a", 0.2918, 0.207, 0.2757], ["H", "2a", 0.2832, -0.0006, 0.6997], ["H", "2a", 0.4539, 0.1521, 0.1456], ["H", "2a", 0.4331, 0.83, 0.5014], ["H", "2a", 0.4337, 0.9374, 0.2596], ["H", "2a", 0.4919, 0.3077, 0.2341], ["H", "2a", 0.474, 0.5543, 0.2445], ["H", "2a", 0.4808, 0.0894, 0.4893], ["O", "2a", 0.0241, 0.0522, 0.8373], ["O", "2a", 0.4768, 0.4679, 0.9821], ["N", "2a", 0.0987, 0.2248, 0.9948], ["N", "2a", 0.2953, 0.1755, 0.8076], ["N", "2a", 0.3982, 0.2942, 0.832]], "relaxed_in": "r²SCAN+rVV10", "starting_structure": "a measured one from the Crystallography Open Database"}, "values": {"r²SCAN_gap_without_the_coupling_eV": 3.4, "r²SCAN_gap_with_the_coupling_eV": 3.4, "valence_top_at": "near k = (0.25, 0, 0.25)", "conduction_bottom_at": "zone-boundary point k = (0.5, 0, −0.5)", "valence_spin_splitting_meV": 0, "conduction_spin_splitting_meV": 0, "conduction_spin_splitting_coefficient_α_eV_Å": "under 0.05"}, "ground_state": {"method": "r²SCAN+rVV10", "program": "dft", "energy_above_hull_meV_per_atom": 201, "magnetic_order": "none"}, "notes_on_the_results": {"notes": ["Without the coupling, neither edge is a threefold level that lies clear of the other bands, so no split-off energy is given.", "Spins at the valence edge: the band's two branches lie within 1 meV of each other. The edge is a valley away from the k-points at which time reversal makes them meet, so it has no linear coefficient.", "Spins at the conduction edge: the band's two branches lie within 1 meV of each other. Near the zone-boundary point k = (0.5, 0, −0.5) they have no splitting that is linear in k, or one with a coefficient under 0.05 eV Å.", "The remaining notes are on the crystal's structure and ground state.", "Its volume ends 6% smaller than in the measured structure from which it began. The calculation leaves out thermal and zero-point expansion."]}, "run_times": {"this_property": ["r²SCAN single point, 2 runs (74 atoms): 11 s (20 k-points) and 21 s (72 k-points) on 16 vCPUs (AMD EPYC).", "r²SCAN single point with band energies, 3 runs (74 atoms, 20 k-points): from 18 s (bands at 17 k-points) to 34 s (bands at 70 k-points) on 16 vCPUs (AMD EPYC), summing to 79 s.", "r²SCAN+SOC single point with band energies (74 atoms, 20 k-points, with a search for the band edges over many further k-points): 3.9 min on 16 vCPUs (AMD EPYC).", "Together these used 92 vCPU-minutes."]}}